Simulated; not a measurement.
{"material": "amorphous Si₆₅Zn₁₇Al₁₀B₈ oxide", "family": "silicate glasses and oxynitrides", "design": {"base": "Si", "second": "Al", "second_percent": 10, "third": "Zn", "third_percent": 17, "fourth": "B", "fourth_percent": 8, "nitrogen": 0}, "nominal_atomic_percent": {"Al": 3.65, "B": 2.92, "O": 63.5, "Si": 23.72, "Zn": 6.2}, "method": "The learned potential PET-MAD-S 1.6 cooled 6 melts of about 100 atoms (starting temperature 4300 to 4500 K) at 120 K/ps, with its pressure corrected to DFT's, to 45% of their starting temperature, and then to 300 K in a few ps. r²SCAN+rVV10 then relaxed each glass's atoms and volume at 0 K. Springs kept the hot anions from pairing. So fast a quench leaves more disorder than a real glass has, and the composition may really crystallise or unmix. VASP then calculated the cells in r²SCAN+rVV10 at one k-point, without spin. A cell counts as relaxed if no force is over 0.15 eV/Å. A learned potential proposes how the ions follow a strain or a field, and directions in which it slides are pinned. That can leave one cell's modulus a fifth too high. The moduli are Voigt's averages, an upper bound. Neighbours are counted within 1.32 times the cation's usual distance to its three nearest anions, and their means are over the cations. The mean bond length averages each kind of bond's median. The formation energy is from the elements' crystals and molecules, whose runs had their own cutoff and k-meshes, with no correction. The electrons' responses are plain r²SCAN's. The spectrum is of independent electrons on a finer mesh, with the empty bands raised by HSE06's shift. Tauc's line is fitted where α is 30,000 to 200,000 per cm, and no gap is given where it ends well below the cells' lowest transitions. The index is at 633 nm, from ε∞ in a finite field, with that spectrum's dispersion.", "check_against_measurements": {"summary": "Against measurements on dense films and bulk glasses of oxides and oxynitrides, this method's mean error, and its root-mean-square error in a change, were: density 1% low and 5% (45 cases); Young's modulus 18% low and 21% (29 cases); index 1% high and 3% (34 cases); dielectric constant κ 3% low and 37% (76 cases); Tauc gap 13% low and 23% (31 cases, and 1 with no value). Over amorphous materials of all sorts, they were 1% high and 2% for 50 bond lengths, and 1% high and 13% for 53 coordination numbers. No formation energy or thermal conductivity was compared.", "properties": {"density": {"bar": "met", "least_change_taken_as_resolved": "12%"}, "Young's modulus": {"bar": "missed, with an error in a change of 21% (23% among films), against a bar of 11% and 64% for predicting no change", "least_change_taken_as_resolved": "26%"}, "refractive index": {"bar": "missed, with an error in a change of 4.1% among films, against a bar of 3.5% and 19% for predicting no change", "least_change_taken_as_resolved": "7%"}, "dielectric constant κ": {"bar": "missed, with an error in a change of 37% (45% among films), against a bar of 15% and 90% for predicting no change", "least_change_taken_as_resolved": "57%"}, "Tauc gap": {"bar": "missed, with an error in a change of 23%, against a bar of 9% and 39% for predicting no change", "least_change_taken_as_resolved": "26%"}, "mean bond length": {"bar": "missed, with an error in a change of 2.7% among films, against a bar of 2% and 22% for predicting no change", "least_change_taken_as_resolved": "4%"}, "mean coordination number": {"bar": "missed, with an error in a change of 13% (15% among films), against a bar of 10% and 69% for predicting no change", "least_change_taken_as_resolved": "17%"}}}, "density_g_per_cm3": {"mean": 2.6, "standard_error": 0.065, "cells": 6}, "youngs_modulus_gpa": {"mean": 60.061, "standard_error": 3.345, "cells": 6}, "refractive_index": {"mean": 1.539, "standard_error": 0.009, "cells": 4}, "static_dielectric_constant": {"mean": 5.289, "standard_error": 0.125, "cells": 4}, "tauc_gap_ev": {"mean": 5.39, "standard_error": 0.128, "cells": 4}, "mean_coordination": {"mean": 3.877, "standard_error": 0.018, "cells": 6}, "mean_bond_length_angstrom": {"mean": 1.68, "standard_error": 0.004, "cells": 6}, "formation_energy_ev_per_atom": {"mean": -2.757, "standard_error": 0.008, "cells": 6}, "reuss_lower_bound_on_youngs_modulus_gpa": 49.279, "neighbours": {"Al": {"O": {"number": 4.0, "median_distance_angstrom": 1.753}}, "B": {"O": {"number": 2.944, "median_distance_angstrom": 1.37}}, "O": {"Al": {"number": 0.231, "median_distance_angstrom": 1.753}, "B": {"number": 0.139, "median_distance_angstrom": 1.37}, "Si": {"number": 1.491, "median_distance_angstrom": 1.621}, "Zn": {"number": 0.367, "median_distance_angstrom": 1.987}}, "Si": {"O": {"number": 4.0, "median_distance_angstrom": 1.621}}, "Zn": {"O": {"number": 3.784, "median_distance_angstrom": 1.987}}}, "spectrum": {"note": "Near and below the gap it includes the defect states that so fast a quench leaves.", "photon_energy_ev": [4.4, 4.9, 5.4, 5.9, 6.4, 6.9, 7.4, 7.9, 8.4], "epsilon_2": [0.002, 0.001, 0.009, 0.042, 0.107, 0.182, 0.303, 0.409, 0.524]}, "notes_on_the_results": {"remarks": ["HSE06's highest filled and lowest empty levels at Γ, which may be a defect's, lie 4.98, 5.24, 5.75, 4.43 eV apart in the cells. It puts the six levels on each side of the gap 1.30 eV further apart, on average, than r²SCAN does.", "Tauc's line is fitted to the cells' mean r²SCAN spectrum of independent electrons, raised by that much, where α is 30,000 to 200,000 cm⁻¹. α first reaches 10,000 cm⁻¹ at 6.05 eV and 100,000 cm⁻¹ at 8.00 eV.", "The cells' own indices are 1.519, 1.563, 1.535, 1.538, and those cells' mean density is 2.675 g/cm³."]}, "run_times": ["melt and quench on the learned potential PET-MAD-S 1.6 (with VASP's single points, to correct its pressure), 6 runs (99 to 101 atoms): 5,800 to 11,271 s each on 4 vCPUs (AMD EPYC).", "r²SCAN+rVV10 relaxation in VASP, 6 runs (99 to 101 atoms): 873 to 1,822 s each on 16 vCPUs (AMD EPYC).", "r²SCAN response to a field in VASP, 4 runs (99 to 101 atoms): 1,206 to 2,672 s each on 16 vCPUs (AMD EPYC).", "r²SCAN response to a field in VASP (again, by damped steps, as the Born charges had missed their sum rule) (99 atoms): 1,963 s on 16 vCPUs (AMD EPYC).", "r²SCAN+rVV10 force constants in VASP, 4 runs (99 to 101 atoms): 1,097 to 2,436 s each on 16 vCPUs (AMD EPYC).", "r²SCAN+rVV10 elastic constants in VASP, 6 runs (99 to 101 atoms): 1,746 to 3,073 s each on 16 vCPUs (AMD EPYC).", "HSE06 levels in VASP, 4 runs (99 to 101 atoms): 173 to 394 s each on 16 vCPUs (AMD EPYC).", "r²SCAN optical spectrum in VASP, 4 runs (99 to 101 atoms): 478 to 898 s each on 16 vCPUs (AMD EPYC)."]}